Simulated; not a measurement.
{"material": "amorphous SiO₂/largely crystalline HfO₂ with an oxide layer of In", "family": "dipole layers between amorphous silica and largely crystalline hafnia", "design": {"dopant": "In", "codopant": null, "share": 50}, "added_cations_1e14_per_cm2": {"In": 7.26}, "method": "Learned potentials made this structure. NEP89 quenched the two films, and PET-MAD relaxed them, and then, with every mass set to 25 u, melted the middle of the stack at 5000 K, held it at 3200 K for 4.5 ps, cooled it to 1400 K in 9 ps and then to 100 K, and relaxed it. r²SCAN at 500 eV (PAW, Γ point, dipole correction) then relaxed it for up to 12 steps, towards 0.12 eV/Å. Atoms tagged 0 stayed where the potentials put them, and those tagged 2 moved as one body. The undoped stacks' and crystalline oxides' values were calculated beforehand in the DFT code, with the same PAW files. A threshold shift is the vacuum step of a blank, which is the same stack with a layer of HfO₂, less this stack's.", "check_against_measurements": "This method missed its check: for six elements, differences between mean shifts were 0.32 V off, where 0.25 was allowed and predicting no change gives 0.44. That supports a large change's direction, and not its size. The other quantities are unchecked. No measured shift was compared for In.", "limits": "There is no silicon channel, gate metal or fixed charge, and the layer was put at the interface by hand. The potentials have no explicit long-range electrostatics. PET-MAD's energies favour large dipoles more than r²SCAN's do, so it probably exaggerates differences between layers. The slab's free faces can set its gap. The melt's height is fixed by an assumed volume for each oxide, which the added thickness mostly repeats.", "note": "This is one small glass. Its step scatters from glass to glass by 0.6 to 1.2 V, depending on the layer, so only the mean of many is a prediction. A state's shares are as the DFT code divides it among the atoms, and another division would give other shares.", "zero_of_the_shifts": "The blank only adds HfO₂ to HfO₂, which should shift nothing, yet its vacuum step lies 0.26 ± 0.05 V from that of the stack with no layer, for an unknown cause. So the zero of these shifts is unsure by about that much, and those from the blank were mostly more negative than the measured ones. This layer's mean shift is negative from the blank and positive from the stack with no layer, so the calculation doesn't show which way it moves a threshold.", "threshold_shift_of_all_cells_V": {"mean": -0.026, "standard_error": 0.066, "cells": 124, "mean_from_the_stack_with_no_layer": 0.25}, "r2SCAN": {"vacuum_step_hafnia_less_silica_eV": -1.606, "slab_gap_eV": 3.013, "highest_filled_state_shares": {"O": 0.95, "Si": 0.01, "Hf": 0.02, "In": 0.02}, "lowest_empty_state_shares": {"O": 0.55, "Si": 0.02, "Hf": 0.04, "In": 0.38}, "threshold_shift_V": 0.64, "largest_force_left_eV_per_angstrom": 0.101, "dopants": {"In": {"effective_coordination_number": 4.74, "oxygen_bond_angstrom": 2.126, "share_of_its_oxygens_on_Si": 0.38, "share_of_its_oxygens_on_Hf": 0.62}}, "Si_O_Si_bridges": 43, "oxygens_on_one_Si": 10, "O_O_bonds": 0}, "HSE06_on_that_structure": {"vacuum_step_hafnia_less_silica_eV": -1.669, "slab_gap_eV": 4.095}, "structure_from_the_learned_potentials": {"cell_angstrom": [10.5, 10.5, 29.0], "elements": "O Si Si Si O O O Si O O O O O O O Si O O Si Si O O Si O O Si O O Si O Si O Si O Si O O O Si O O O O O Si Si O O O Si O O O O Si O O Si O O O O O Si O Si O Si Si Si O O O O Hf O O O Hf Hf O Hf O Hf Hf O O Hf O O O O Hf O O O O Hf Hf O O O Hf O O Hf O O O O Hf O Hf Hf O O Hf Hf Hf O O O O O O O O O Hf O O Hf Hf Hf Hf O O O O Hf O O O O O O In In O O In O O O O O In In In O In O O In", "tags": "00010101100101010011101101110001011110000001000010010101011110101100010112121211111222221212111212222222112122211212121121221211112122121122211111111111111111111111", "positions_angstrom": [[7.743, 0.365, 5.608], [9.655, 6.299, 8.227], [7.18, 1.645, 6.483], [8.678, 7.072, 11.132], [1.966, 5.513, 5.81], [2.828, 4.025, 9.764], [10.245, 7.582, 7.442], [2.22, 9.227, 10.391], [1.174, 10.344, 10.899], [6.762, 8.245, 5.414], [7.498, 1.3, 8.061], [9.36, 0.513, 10.171], [8.402, 5.485, 7.576], [6.782, 8.811, 13.905], [0.429, 5.288, 8.148], [1.383, 2.476, 12.463], [3.124, 0.401, 6.835], [3.268, 7.054, 7.572], [1.674, 6.766, 14.817], [3.139, 4.454, 11.298], [4.688, 4.924, 11.575], [9.973, 4.476, 5.857], [5.517, 6.318, 11.226], [5.104, 7.349, 12.408], [5.882, 6.712, 7.401], [1.082, 6.834, 11.963], [8.687, 8.656, 11.471], [7.025, 10.121, 10.191], [1.796, 0.036, 7.704], [5.55, 1.588, 6.284], [4.544, 6.226, 8.159], [1.534, 7.795, 10.74], [3.195, 3.532, 8.251], [9.124, 6.818, 9.618], [10.431, 4.173, 14.741], [0.387, 3.328, 13.411], [2.003, 5.509, 11.787], [1.057, 1.199, 8.599], [6.973, 10.341, 8.61], [4.412, 6.795, 5.274], [4.245, 4.676, 7.777], [9.366, 8.758, 5.422], [4.045, 2.17, 8.36], [7.189, 6.34, 11.294], [7.913, 9.271, 6.003], [8.308, 4.665, 6.179], [7.144, 5.593, 5.375], [2.264, 9.379, 8.75], [2.85, 3.131, 12.217], [2.872, 6.86, 5.995], [5.365, 10.351, 8.252], [4.896, 6.607, 9.728], [7.734, 9.245, 7.652], [3.541, 9.553, 11.284], [6.051, 6.814, 5.789], [0.631, 2.312, 11.037], [7.751, 3.126, 6.153], [8.319, 10.227, 11.188], [1.692, 1.117, 13.352], [1.322, 7.717, 16.116], [1.97, 0.097, 16.268], [1.903, 3.441, 7.239], [9.968, 6.475, 11.974], [0.908, 4.65, 6.716], [1.444, 7.567, 13.39], [5.513, 7.854, 13.912], [0.64, 10.018, 6.733], [0.274, 8.526, 6.242], [4.538, 0.976, 7.402], [0.396, 1.003, 10.104], [1.712, 7.989, 5.604], [8.105, 0.56, 12.531], [6.767, 0.785, 16.191], [2.182, 5.729, 21.904], [10.004, 2.258, 19.573], [10.155, 2.234, 21.698], [6.008, 9.214, 18.001], [2.183, 9.229, 21.907], [4.58, 2.032, 19.597], [4.642, 5.756, 19.563], [6.365, 4.127, 16.326], [9.904, 5.66, 19.565], [0.754, 5.679, 18.023], [3.649, 9.228, 23.305], [6.313, 0.485, 22.203], [7.428, 2.236, 21.905], [4.9, 5.734, 21.721], [6.313, 7.483, 22.203], [0.755, 0.431, 20.046], [4.944, 0.482, 23.677], [0.627, 3.31, 15.955], [7.759, 3.985, 23.722], [9.821, 9.307, 19.665], [6.046, 4.147, 20.017], [0.8, 3.999, 19.979], [7.426, 9.235, 21.908], [4.459, 0.919, 14.666], [3.648, 2.228, 23.305], [8.905, 2.233, 23.286], [10.198, 7.484, 23.652], [7.757, 0.486, 23.72], [10.154, 5.732, 21.698], [3.648, 5.728, 23.303], [4.9, 9.234, 21.722], [0.792, 7.419, 20.03], [2.07, 0.324, 18.358], [2.5, 7.478, 23.721], [3.322, 9.024, 17.938], [2.501, 3.978, 23.721], [4.944, 7.48, 23.678], [1.069, 0.478, 22.186], [5.834, 6.099, 17.941], [1.977, 7.414, 18.359], [1.069, 3.978, 22.183], [3.501, 3.629, 16.495], [2.5, 0.478, 23.726], [7.339, 3.912, 18.422], [8.905, 5.732, 23.285], [2.042, 4.011, 17.912], [3.525, 3.772, 19.355], [10.199, 3.98, 23.654], [8.572, 9.394, 17.94], [10.196, 0.483, 23.653], [4.944, 3.982, 23.679], [6.052, 7.5, 20.047], [4.901, 2.235, 21.722], [6.039, 0.417, 19.998], [3.432, 0.349, 19.942], [4.698, 9.144, 19.601], [3.25, 5.858, 17.916], [2.183, 2.227, 21.907], [7.366, 7.557, 18.217], [1.068, 7.479, 22.183], [8.904, 9.233, 23.285], [7.316, 0.543, 18.27], [7.428, 5.734, 21.906], [0.457, 5.681, 14.78], [8.783, 3.951, 19.898], [7.759, 7.483, 23.72], [6.313, 3.984, 22.204], [10.154, 9.233, 21.698], [3.097, 6.111, 14.923], [1.137, 2.143, 18.203], [9.649, 10.482, 15.224], [8.284, 7.524, 16.268], [8.393, 5.6, 17.988], [7.721, 5.664, 15.564], [5.159, 2.308, 16.182], [8.777, 7.495, 19.675], [4.188, 8.733, 14.447], [7.66, 0.054, 14.456], [8.745, 0.54, 19.825], [3.474, 7.45, 19.854], [0.683, 9.182, 18.15], [6.055, 2.277, 18.241], [5.873, 6.557, 14.885], [4.08, 9.962, 16.186], [9.998, 8.769, 16.32], [0.745, 1.342, 15.276], [8.834, 4.204, 14.783], [3.503, 10.408, 13.112], [8.582, 2.282, 18.021], [3.924, 1.171, 17.685], [4.558, 5.458, 16.179]]}, "structure_after_r2SCAN": {"cell_angstrom": [10.5, 10.5, 29.0], "elements": "O Si Si Si O O O Si O O O O O O O Si O O Si Si O O Si O O Si O O Si O Si O Si O Si O O O Si O O O O O Si Si O O O Si O O O O Si O O Si O O O O O Si O Si O Si Si Si O O O O Hf O O O Hf Hf O Hf O Hf Hf O O Hf O O O O Hf O O O O Hf Hf O O O Hf O O Hf O O O O Hf O Hf Hf O O Hf Hf Hf O O O O O O O O O Hf O O Hf Hf Hf Hf O O O O Hf O O O O O O In In O O In O O O O O In In In O In O O In", "tags": "00010101100101010011101101110001011110000001000010010101011110101100010112121211111222221212111212222222112122211212121121221211112122121122211111111111111111111111", "positions_angstrom": [[7.743, 0.365, 5.608], [9.655, 6.299, 8.227], [7.18, 1.645, 6.483], [8.651, 7.014, 11.107], [1.966, 5.513, 5.81], [2.804, 3.979, 9.756], [10.245, 7.582, 7.442], [2.146, 9.114, 10.355], [1.08, 10.212, 10.866], [6.762, 8.245, 5.414], [7.498, 1.3, 8.061], [9.332, 0.466, 10.13], [8.402, 5.485, 7.576], [6.764, 8.544, 13.905], [0.429, 5.288, 8.148], [1.423, 2.346, 12.408], [3.124, 0.401, 6.835], [3.268, 7.054, 7.572], [1.604, 6.51, 14.636], [3.147, 4.359, 11.285], [4.709, 4.813, 11.513], [9.973, 4.476, 5.857], [5.514, 6.217, 11.17], [5.056, 7.257, 12.305], [5.882, 6.712, 7.401], [1.044, 6.713, 11.856], [8.678, 8.591, 11.487], [7.019, 10.052, 10.175], [1.796, 0.036, 7.704], [5.55, 1.588, 6.284], [4.544, 6.226, 8.159], [1.447, 7.668, 10.617], [3.195, 3.532, 8.251], [9.086, 6.852, 9.584], [10.367, 3.971, 14.59], [0.387, 3.208, 13.272], [2.004, 5.416, 11.748], [1.057, 1.199, 8.599], [6.973, 10.341, 8.61], [4.412, 6.795, 5.274], [4.245, 4.676, 7.777], [9.366, 8.758, 5.422], [4.045, 2.17, 8.36], [7.18, 6.257, 11.263], [7.913, 9.271, 6.003], [8.308, 4.665, 6.179], [7.144, 5.593, 5.375], [2.264, 9.379, 8.75], [2.88, 3.035, 12.203], [2.872, 6.86, 5.995], [5.365, 10.351, 8.252], [4.878, 6.571, 9.714], [7.734, 9.245, 7.652], [3.44, 9.37, 11.284], [6.051, 6.814, 5.789], [0.68, 2.218, 10.982], [7.751, 3.126, 6.153], [8.319, 10.156, 11.149], [1.661, 0.979, 13.292], [1.278, 7.4, 15.965], [1.974, -0.268, 15.993], [1.903, 3.441, 7.239], [9.936, 6.353, 11.897], [0.908, 4.65, 6.716], [1.398, 7.445, 13.288], [5.484, 7.606, 13.832], [0.64, 10.018, 6.733], [0.274, 8.526, 6.242], [4.538, 0.976, 7.402], [0.378, 0.926, 10.074], [1.712, 7.989, 5.604], [8.086, 0.498, 12.483], [6.635, 0.438, 16.03], [2.068, 5.329, 21.628], [9.912, 1.85, 19.297], [10.041, 1.833, 21.421], [5.788, 8.858, 17.664], [2.069, 8.829, 21.631], [4.435, 1.644, 19.35], [4.497, 5.351, 19.288], [6.264, 3.772, 16.13], [9.754, 5.291, 19.302], [0.569, 5.32, 17.758], [3.534, 8.828, 23.028], [6.199, 0.085, 21.926], [7.314, 1.836, 21.629], [4.786, 5.334, 21.444], [6.199, 7.083, 21.926], [0.64, 0.043, 19.77], [4.829, 0.082, 23.401], [0.57, 3.115, 15.81], [7.645, 3.585, 23.445], [9.68, 8.926, 19.411], [5.953, 3.81, 19.738], [0.706, 3.596, 19.673], [7.311, 8.834, 21.631], [4.462, 0.579, 14.517], [3.534, 1.827, 23.028], [8.791, 1.833, 23.009], [10.083, 7.083, 23.376], [7.643, 0.086, 23.444], [10.04, 5.332, 21.421], [3.533, 5.328, 23.026], [4.786, 8.833, 21.445], [0.653, 7.047, 19.766], [1.966, -0.081, 18.071], [2.386, 7.077, 23.444], [3.166, 8.648, 17.74], [2.386, 3.578, 23.444], [4.83, 7.079, 23.401], [0.954, 0.078, 21.909], [5.604, 5.844, 17.64], [1.841, 7.042, 18.107], [0.954, 3.578, 21.906], [3.382, 3.292, 16.253], [2.386, 0.078, 23.449], [7.243, 3.483, 18.168], [8.791, 5.332, 23.008], [1.867, 3.66, 17.652], [3.416, 3.389, 19.093], [10.085, 3.58, 23.377], [8.38, 9.005, 17.733], [10.082, 0.083, 23.377], [4.83, 3.582, 23.402], [5.947, 7.145, 19.77], [4.787, 1.835, 21.445], [5.912, -0.003, 19.736], [3.293, -0.038, 19.703], [4.539, 8.742, 19.364], [3.063, 5.465, 17.672], [2.069, 1.827, 21.63], [7.227, 7.182, 17.966], [0.954, 7.079, 21.906], [8.79, 8.832, 23.009], [7.199, 0.175, 18.055], [7.313, 5.333, 21.629], [0.318, 5.505, 14.592], [8.694, 3.549, 19.619], [7.644, 7.083, 23.443], [6.199, 3.584, 21.927], [10.039, 8.833, 21.421], [2.98, 5.754, 14.663], [1.001, 1.727, 17.876], [9.583, 10.228, 15.129], [8.237, 7.15, 16.058], [8.187, 5.24, 17.76], [7.608, 5.309, 15.363], [5.02, 2.005, 15.956], [8.647, 7.105, 19.42], [4.146, 8.392, 14.424], [7.607, -0.163, 14.324], [8.627, 0.171, 19.599], [3.349, 7.038, 19.62], [0.515, 8.825, 17.884], [5.937, 1.905, 18.032], [5.803, 6.211, 14.666], [4.285, 9.608, 16.125], [9.899, 8.418, 16.059], [0.7, 1.084, 15.219], [8.774, 3.885, 14.615], [3.316, 10.075, 13.159], [8.487, 1.869, 17.752], [3.833, 0.809, 17.473], [4.428, 5.123, 15.935]]}, "run_times": ["melt and quench of 2 cells with the learned potential PET-MAD, 64 runs (164 atoms): 2,241 to 4,167 s each on 4 vCPUs (AMD EPYC, Intel Xeon).", "r²SCAN relaxation, 127 runs (164 atoms): 98 to 1,196 s each on 16 vCPUs (AMD EPYC, Intel Xeon).", "HSE06 single point, 4 runs (164 atoms): 420 to 508 s each on 16 vCPUs (AMD EPYC)."]}